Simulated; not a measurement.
{"material": "amorphous Zn₄₉Sn₂₉Al₁₂Ga₁₀ oxide", "nominal_atomic_percent": {"Al": 5.0, "Ga": 4.17, "O": 58.33, "Sn": 12.08, "Zn": 20.42}, "how_its_cells_were_made": "The learned potential PET-MAD-S 1.6 cooled 6 melts of about 99 atoms (starting temperature 2800 to 3700 K) at 62 to 81 K/ps, with its pressure corrected to DFT's, to 45% of their starting temperature, and then to 300 K in a few ps. VASP, in r²SCAN+rVV10 without spin, then relaxed each glass's atoms and volume at 0 K. Springs kept the hot anions from pairing. So fast a quench leaves more disorder than a real glass has, and the composition may really crystallise or unmix.", "cell": "Number 3 of 6. One cell's values scatter about the glass's.", "atoms_in_the_cell": {"Al": 5, "Ga": 5, "O": 59, "Sn": 12, "Zn": 20}, "structure": {"method": "A learned potential's quench, last relaxed in r²SCAN+rVV10 by our DFT code.", "cubic_cell_side_angstrom": 10.743, "positions_angstrom": {"Al": [[9.48, 7.75, 6.79], [4.11, 9.52, 5.05], [4.95, 3.31, 10.73], [8.78, 8.26, 3.72], [4.63, 1.32, 5.97]], "Ga": [[6.21, 6.28, 10.7], [1.17, 4.06, 1.02], [9.69, 3.48, 7.07], [4.39, 5.74, 8.51], [4.34, 7.72, 2.14]], "O": [[8.45, 9.94, 3.23], [7.56, 9.43, 10.67], [2.04, 4.96, 10.29], [2.88, 9.52, 8.51], [3.42, 0.92, 2.73], [7.9, 6.8, 10.19], [7.72, 4.47, 0.49], [2.57, 8.36, 5.31], [2.86, 6.78, 8.47], [0.79, 7.99, 10.34], [9.15, 3.94, 5.41], [2.37, 3.62, 2.37], [6.05, 2.85, 6.3], [3.08, 5.34, 5.2], [5.47, 0.27, 4.76], [1.91, 1.59, 8.05], [5.87, 6.81, 1.67], [1.15, 8.17, 3.09], [4.66, 8.94, 3.44], [3.14, 0.23, 5.75], [1.43, 2.68, 5.24], [6.3, 2.39, 10.11], [8.26, 5.2, 2.91], [4.93, 10.54, 10.2], [4.11, 2.61, 4.71], [8.35, 3.69, 8.32], [9.11, 7.59, 2.08], [5.16, 3.28, 1.76], [5.0, 8.64, 6.33], [5.07, 4.95, 10.09], [8.77, 1.44, 0.42], [7.59, 0.75, 8.62], [7.17, 2.3, 3.46], [2.15, 0.33, 0.0], [10.03, 1.66, 6.89], [5.68, 4.78, 4.18], [10.7, 5.06, 1.93], [3.39, 8.65, 0.89], [4.74, 1.22, 7.71], [10.05, 5.47, 9.94], [0.74, 0.34, 4.32], [0.53, 5.77, 4.84], [3.3, 6.29, 2.61], [0.21, 1.91, 2.22], [8.18, 6.59, 7.01], [7.17, 7.82, 4.35], [3.53, 2.55, 10.03], [0.18, 7.41, 7.73], [8.49, 9.03, 7.61], [3.51, 4.15, 7.69], [0.6, 2.84, 10.4], [9.81, 8.21, 5.12], [0.6, 4.28, 7.7], [5.47, 5.78, 7.02], [10.43, 10.61, 9.46], [5.97, 0.32, 1.82], [10.65, 10.09, 1.48], [5.49, 7.42, 9.33], [0.31, 10.01, 6.9]], "Sn": [[1.86, 1.96, 3.4], [0.95, 6.37, 9.23], [3.44, 0.65, 9.1], [4.67, 4.35, 5.88], [9.12, 5.88, 1.01], [2.03, 3.4, 8.93], [0.2, 0.96, 0.32], [6.88, 0.52, 10.67], [1.23, 0.93, 6.26], [9.29, 0.08, 7.87], [2.07, 6.75, 4.11], [5.28, 1.68, 3.16]], "Zn": [[3.3, 8.12, 7.13], [1.34, 8.65, 1.28], [7.3, 8.38, 9.05], [8.46, 3.03, 10.12], [9.9, 4.94, 3.88], [1.49, 4.51, 5.96], [0.94, 9.24, 8.78], [7.36, 3.59, 2.12], [6.5, 9.75, 3.46], [3.76, 10.57, 1.18], [8.49, 5.64, 8.64], [7.4, 3.42, 5.0], [4.09, 4.55, 2.87], [6.69, 6.23, 3.42], [6.47, 7.37, 6.26], [4.06, 8.59, 9.81], [6.47, 2.24, 8.09], [9.9, 0.43, 3.07], [9.04, 9.2, 1.01], [0.75, 9.16, 4.8]]}}, "density": {"method": "The volume that VASP's r²SCAN+rVV10 gave after the learned potential's quench.", "known_error": "It was 4% from the measured density (root mean square) in 45 oxide glasses and dense films.", "g_per_cm3": 5.57}, "thermal_conductivity": {"method": "Calculated by the harmonic theory of Allen and Feldman, in r²SCAN+rVV10 without spin, by our plane-wave PAW DFT code. That relaxed the cell's atoms again at its volume, to 0.003 eV/Å, and found its force constants by perturbation theory, at 500 eV and Γ. They were interpolated to 4×4×4 wavevectors, with the long-ranged forces of the Born charges. A mode's diffusivity sums its couplings to the others by the heat flux, and we gave that sum's delta function a Gaussian's standard deviation of 1.1 meV, which is four spacings of the lower half of the modes. The modes have Bose–Einstein statistics, and the structure is frozen at every temperature. Anharmonicity, the long free paths of sound waves, any electrons' heat and a film's interfaces are left out.", "known_error": "It usually reads low, and it failed its check on films. For about 55 bulk oxide glasses at room temperature, it gave a median 0.8 of the measured value, and 0.65 to 1.1 for eight in ten. About a quarter of those were measured as diffusivities, which we multiplied by our own heat capacities. For 19 oxide and nitride films the median was 0.8 too, but that range was 0.5 to 1.6, and it predicted the changes between one laboratory's films no better than assuming none. In–Zn and In–Ga–Zn oxides read 0.45 to 0.75, and no oxide of Hf or Zr could be checked. Other temperatures are nearly unchecked, and the cold values can be much lower still, as Si₃N₄'s was at 100 K.", "at_300_k_w_per_m_k": 0.762, "along_x_y_and_z_at_300_k_w_per_m_k": [0.74, 0.756, 0.791], "by_temperature_w_per_m_k": {"100 K": 0.426, "150 K": 0.561, "200 K": 0.653, "250 K": 0.717, "300 K": 0.762, "400 K": 0.818, "500 K": 0.848, "600 K": 0.866}}, "dielectric_response": {"method": "Perturbation theory in r²SCAN+rVV10 by our DFT code, on a shifted 2×2×2 mesh, with the ions' part from the harmonic modes at Γ. One soft mode can dominate that part in a cell.", "known_error": "These weren't themselves checked against measurements. In 356 oxide cells both constants were a median 2% above those of a method in VASP, whose static constant erred by about 25% against measured oxides. That one was 1.6 to 1.8 times too high for five of nine films with much La or Zr, and only 0.4 to 0.6 of the four highest measured constants, those of Nb₂O₅, SrTa₂O₆, LaLuO₃ and a bismuth borate.", "electronic_dielectric_constant": 3.82, "static_dielectric_constant": 12.8, "mean_born_charges_e": {"Al": 2.83, "Ga": 2.91, "O": -2.0, "Sn": 3.91, "Zn": 2.13}}, "run_times": ["r²SCAN+rVV10 relaxation, perturbation theory with a field and Allen–Feldman sums in our DFT code (101 atoms): 651 s on 16 vCPUs (AMD EPYC)."]}